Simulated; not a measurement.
{"formula": "PbCdI2Br2", "space_group": "C2/m", "property": "refractive index and optical absorption", "method": {"name": "r²SCAN with spin–orbit coupling, by independent particles, with the shift that would give HSE06's gap without the coupling, and without excitons, local fields or phonons", "program": "dft", "known_error": "In our tests it missed 15 measured gaps of compounds of Tl, Pb or Bi by 0.4 eV on average, mostly too low, and eight refractive indices were 4% too high."}, "notes": ["Each transition is smeared by 0.1 eV, which limits how well an onset is placed.", "Local fields would lower the index and the absorption most for light polarised perpendicular to its layers. In our tests on four layered semiconductors, that index less the one within the layers was 0.2 to 0.6 too high, so a large birefringence may be half the real one, and a small one many times too small or of the wrong sign.", "In our tests on five halides of Tl or Pb, HSE06's gap with the coupling was 0.4 to 1.0 eV narrower than the measured one.", "The remaining notes are on the crystal's structure and ground state.", "Without spin–orbit coupling, the gap in r²SCAN+rVV10 of a halide of Tl or Pb is typically about 10% too narrow.", "With spin–orbit coupling a gap in r²SCAN+rVV10 is usually too narrow, so it needn't be nearer the real one than the gap without."], "structure": {"cell": {"a": 15.12, "b": 4.286, "c": 7.551, "beta": 118.9}, "sites": [["Pb", "2a", 0, 0, 0], ["Cd", "2d", 0, 0.5, 0.5], ["I", "4i", 0.1345, 0, 0.774], ["Br", "4i", 0.3795, 0, 0.6933]], "relaxed_in": "r²SCAN+rVV10", "starting_structure": "a calculated one, made by putting other elements into a structure from the Materials Project or the Crystallography Open Database and relaxing it with the learned potential PET-OMat"}, "values": {"refractive_index_at_long_wavelengths": 2.27, "electronic_permittivity": 5.16, "refractive_index_at_589_nm": 2.42, "refractive_index_at_589_nm_by_polarisation": {"at 44° from a": 2.34, "along b": 2.4, "at 15° from c": 2.53}, "birefringence_at_long_wavelengths": 0.135, "birefringence_at_589_nm": 0.192, "abbe_number": 10, "onset_of_direct_absorption_at_1_per_μm_eV": 3.16, "onset_above_band_gap_eV": 0.16, "onset_of_direct_absorption_at_10_per_μm_eV": 3.42, "direct_absorption_at_589_nm_per_μm": 0, "efficiency_of_an_ideal_solar_cell_0.5_μm_thick_by_direct_absorption_percent": 2.9}, "ground_state": {"method": "r²SCAN+rVV10", "program": "dft", "energy_above_hull_meV_per_atom": 30, "magnetic_order": "none"}, "notes_on_the_results": {"notes": ["Every transition is moved up by 0.42 eV, which without the coupling would make the least direct gap 3.70 eV, as in HSE06. The coupling narrows r²SCAN's least direct gap by 0.59 eV, to 2.69 eV, which the shift makes 3.11 eV. It narrows r²SCAN's band gap by 0.35 eV, and the same change turns the 3.35 eV in HSE06 into 3.01 eV.", "Some polarisation reaches 1 per μm at 3.12 eV, and at 3.25 eV all of them do, a spread of 0.12 eV. The first polarisation lies at 18° from c and the last at 50° from a, 86° apart.", "Up to 10 eV, the mean ε₂, smoothed by 0.1 eV, has peaks of 7.3 at 5.0 eV and 6.2 at 6.2 eV.", "Sunlight (AM1.5G) offers 1.8 mA/cm² above the band gap of 3.01 eV, of which a film 500 nm thick on a mirror, with no reflection at its front, absorbs 1.2 by direct transitions. With only the radiative loss of a perfect absorber with that gap, a film's efficiency would be 2.9%.", "Without the coupling, by the same functional and shift, absorption would reach 1 per μm at 3.72 eV, which is 0.37 eV above its band gap of 3.35 eV; the spread between polarisations would be 0.08 eV; the index at 589 nm would be 2.34; the Abbe number would be 14.0; a film's efficiency would be 0.4%."]}, "run_times": {"this_property": ["r²SCAN single point, 2 runs (6 atoms): 7 s (48 k-points) and 16 s (200 k-points) on 4 vCPUs (Intel Xeon).", "r²SCAN single point with band energies, 3 runs (6 atoms, 48 k-points): from 7 s (bands at 45 k-points) to 17 s (bands at 92 k-points) on 4 vCPUs, summing to 33 s.", "HSE06 single point with band energies (6 atoms, 48 k-points, bands at 6 k-points): 16 s on 16 vCPUs (Intel Xeon).", "r²SCAN+SOC single point with band energies (6 atoms, 48 k-points, with a search for the band edges over many further k-points): 39 s on 16 vCPUs (Intel Xeon).", "r²SCAN+SOC single point with independent-particle optics (6 atoms, 108 k-points, 2,916-point k-mesh for the optics, 156 bands): 8.9 min on 16 vCPUs (Intel Xeon).", "r²SCAN single point with independent-particle optics (6 atoms, 108 k-points, 2,916-point k-mesh for the optics, 78 bands): 63 s on 16 vCPUs (Intel Xeon).", "r²SCAN single point with independent-particle optics (6 atoms, 96 k-points, 48-point k-mesh for the optics, 78 bands, k·p interpolation between the k-points): 30 s on 4 vCPUs (AMD EPYC).", "Together these used 3.0 vCPU-hours."]}}